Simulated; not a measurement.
{"formula": "LaIrO3", "space_group": "Pnma", "property": "surface energy and band edges", "of": {"face": "(0 0 1)", "termination": "2 O, with O at 0.45 Å beneath it as cut"}, "method": {"name": "r²SCAN on a slab, with HSE06 for the band edges that are marked so", "program": "dft", "known_error": "In our tests on ten faces, ionisation energies were on average 0.4 eV off in HSE06 and 0.8 in r²SCAN, and up to 1.1 and 1.7 too low (MgO), and seven faces' affinities 0.3 and 0.4 eV off on average, and up to 0.9 and 1.2; the surface energy is untested."}, "notes": ["The band edges given are the crystal's own.", "The surface stress is rough: in our test on one face of a metal, it went from 0.8 to 1.9 N/m with the mesh and the thickness.", "The cut breaks 12.8 La–O (2.35 to 2.62 Å) and 8.6 Ir–O (2.11 Å) bonds per nm², for the two new faces together.", "The slab is bare and stoichiometric. A learned potential (PET-OMat) chose its cut and starting positions, from which r²SCAN relaxed it, with its middle held. A reconstruction may have been missed.", "The values leave out spin–orbit coupling.", "The remaining notes are on the crystal's structure and ground state.", "In our tests on compounds of Rh, Ir, Pd, Pt or Au with oxygen or a halogen, the gap in r²SCAN was typically 30 to 50% narrower than HSE06's, which may itself be too wide."], "caution": "Some of these results are doubtful; see the notes after them.", "values": {"surface_energy_J_per_m2": 1.6, "ionisation_energy_eV": 4.44, "electron_affinity_eV": 3.33, "ionisation_energy_hse06_eV": 5.03, "electron_affinity_hse06_eV": 2.73, "work_function_eV": 4.64, "gap_at_face_eV": 0.0, "tensile_surface_stress_averaged_over_directions_N_per_m": 4.1, "outer_atoms_move_out_from_slab_middle_A": {"O": -0.04}}, "structure": {"cell": {"a": 5.897, "b": 7.928, "c": 5.446}, "sites": [["La", "4c", 0.0715, 0.25, 0.4775], ["Ir", "4a", 0, 0, 0], ["O", "4c", 0.4703, 0.25, 0.6044], ["O", "8d", 0.1978, 0.5509, 0.6866]], "relaxed_in": "r²SCAN", "starting_structure": "a calculated one from the Alexandria database", "slab": {"atoms": 60, "thickness_A": 16.3, "surface_cell": {"a": 5.9, "b": 7.93, "gamma": 90.0}}}, "ground_state": {"method": "r²SCAN", "program": "dft", "energy_above_hull_meV_per_atom": 75, "magnetic_order": "none"}, "notes_on_the_results": {"notes": ["The face has states of its own at the Fermi level. Moments or a larger reconstruction could open a gap and lower the energy.", "In the slab's middle the Fermi level lies 0.2 eV under the crystal's gap. In a thick crystal, charge would pass between the face and the inside and bend the bands, so the ionisation energy and the affinity may be too low by about as much.", "The band edges in HSE06 rest on its gap for the crystal, of 2.30 eV. In our tests on eight semiconductors of Ru or Ir, HSE06's gaps were 0.3 eV wider than measured on average, and r²SCAN's were the nearer in six.", "HSE06 was run on a mesh that is coarse for a slab with no gap, so its band edges are less sure."]}, "run_times": {"this_property": ["The learned potential PET-OMat, first guess at the structure, which DFT may not use (20 atoms): 9 s on 4 vCPUs (AMD EPYC).", "The learned potential PET-OMat, screening and relaxations of candidate slabs, 3 runs (at most 128 atoms): from 1.8 min (1 face) to 12 min (13 faces) on 16 vCPUs, summing to 15 min.", "r²SCAN relaxation in a fixed cell (40 atoms, 9 k-points, cell with vacuum, 12 steps): 78 s on 4 vCPUs (AMD EPYC 9R05).", "r²SCAN relaxation in a fixed cell (40 atoms, 35 k-points, cell with vacuum, 9 steps): 2.0 min on 16 vCPUs (AMD EPYC).", "r²SCAN single point, 2 runs: 19 s (20 atoms, 840 k-points) and 2.6 min (40 atoms, 70 k-points, cell with vacuum) on 16 vCPUs (AMD EPYC).", "r²SCAN relaxation in a fixed cell, 4 runs (cell with vacuum): from 45 s (60 atoms, 15 k-points, 7 steps) to 2.3 min (120 atoms, 12 k-points, 7 steps) on 16 vCPUs (AMD EPYC), summing to 5.8 min.", "r²SCAN relaxation in a fixed cell (40 atoms, 9 k-points, cell with vacuum, 10 steps): 1.7 min on 4 vCPUs (Intel Xeon 6975P-C).", "r²SCAN single point, 6 runs: from 11 s (40 atoms, 75 k-points) to 84 s (60 atoms, 70 k-points, cell with vacuum) on 16 vCPUs (AMD EPYC), summing to 4.5 min.", "r²SCAN single point, 4 runs: from 25 s (40 atoms, 9 k-points, cell with vacuum) to 98 s (40 atoms, 24 k-points, cell with vacuum) on 4 vCPUs, summing to 3.2 min.", "HSE06 single point with band energies (20 atoms, 64 k-points, bands at 1 k-point): 78 s on 16 vCPUs (Intel Xeon).", "r²SCAN single point with band energies, 2 runs (20 atoms, bands at 1 k-point): 10 s (36 k-points) and 16 s (64 k-points) on 4 vCPUs (AMD EPYC).", "r²SCAN single point with band energies, 2 runs (cell with vacuum): 70 s (60 atoms, 24 k-points, bands at 22 k-points) and 2.6 min (120 atoms, 15 k-points, bands at 18 k-points) on 16 vCPUs (AMD EPYC).", "HSE06 single point, 3 runs (cell with vacuum): from 91 s (40 atoms, 9 k-points) to 4.4 min (80 atoms, 6 k-points) on 16 vCPUs (AMD EPYC), summing to 8.2 min.", "Together these used 12 vCPU-hours.", "These runs were for 3 cuts of its faces together."]}}